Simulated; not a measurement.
{"formula": "Ni3S2", "space_group": "R32", "property": "the elastic constants, and the bulk, shear and Young's moduli, in HSE06+D3", "method": {"name": "small strains in HSE06, starting from the crystal as relaxed in HSE06+D3", "program": "dft", "run_in": "HSE06+D3", "as_run": ["The DFT code strained the relaxed crystal in HSE06+D3. Its stresses are corrected for a coarse k-mesh by runs of r²SCAN+rVV10. r²SCAN has next to no gap there, so that correction is rough."], "in_general": "The crystal is relaxed in HSE06, with D3 dispersion if its ground state is in HSE06+D3 or has layers, chains or molecules, and strained slightly along each independent direction, in its magnetic order. Each cell's atoms are relaxed on a coarse k-mesh, and r²SCAN's change of stress on a fine one corrects for that, except in magnetic, correlated or nearly gapless insulators. The moduli are Hill's means at 0 K. The DFT code relaxes the crystal and each strained cell's atoms, and gives the stresses. Our own scripts combine them and fit the constants."}, "caution": "Some of these results are doubtful; see the notes after them.", "values": {"bulk_modulus_in_HSE06+D3_in_GPa": 146, "shear_modulus_in_HSE06+D3_in_GPa": 66, "Young's_modulus_in_HSE06+D3_in_GPa": 172}, "structure": {"cell": {"a": 5.602, "c": 6.922}, "sites": [["Ni", "9d", 0.7454, 0, 0], ["S", "6c", 0, 0, 0.2461]], "relaxed_in": "HSE06+D3", "starting_structure": "a measured one from the Crystallography Open Database"}, "notes_on_the_results": {"notes": ["The DFT code strained the relaxed crystal in HSE06+D3. Its stresses are corrected for a coarse k-mesh by runs of r²SCAN+rVV10. r²SCAN has next to no gap there, so that correction is rough.", "Elastic constants in GPa (atoms relaxed under strains of about 2%, x along a and y in the plane of a and b): C₁₁ = 248, C₁₂ = 139, C₁₃ = 77.2, C₃₃ = 243, C₄₄ = 69.1, C₁₄ = 10.2.", "A polycrystal, by Hill's mean: bulk modulus 146 GPa, shear modulus 66.1 GPa, Young's modulus 172 GPa, Poisson's ratio 0.30.", "With 256 k-points on the coarse mesh in place of 200, the bulk and shear moduli are 146 and 67.1 GPa, and single strains' stiffnesses move by up to 4%.", "Held at the hybrid's lattice and not its own, and with its atoms relaxed, r²SCAN+rVV10 gives a bulk modulus of 172 GPa and a shear modulus of 68.8 GPa."], "on_the_method": {"caveats": ["With 256 k-points on the coarse mesh in place of 200, the bulk and shear moduli are 146 and 67.1 GPa, and single strains' stiffnesses move by up to 4%.", "D3's coefficients change steeply with this crystal's size, which may have given it a false cell, energy, modulus or magnetic order."]}}, "run_times": {"this_calculation": ["r²SCAN+rVV10 relaxation in a fixed cell for the elastic constants, 5 runs (5 atoms, 17×17×17 k-mesh): from 41 s to 2.2 min (both of those: 5 steps) on 16 vCPUs (AMD EPYC), summing to 8.1 min.", "HSE06+D3 relaxation in a fixed cell for the elastic constants, 4 runs (5 atoms, 200 k-points): from 93 s (3 steps) to 55 min (5 steps) on 16 vCPUs, summing to 62 min.", "r²SCAN+rVV10 single point for the elastic constants, 8 runs (5 atoms): from 7 s (256 k-points) to 17 s (200 k-points) on 4 vCPUs, summing to 87 s.", "r²SCAN+rVV10 single point for the elastic constants, 4 runs (5 atoms, 17×17×17 k-mesh): 37 to 53 s each on 16 vCPUs, summing to 2.8 min.", "HSE06+D3 single point for the elastic constants, 4 runs (5 atoms, 256 k-points): 46 s to 3.4 min each on 16 vCPUs, summing to 8.3 min.", "Together these used 22 vCPU-hours."]}}